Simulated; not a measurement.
{"formula": "BiSnS2Cl", "space_group": "C2/m", "property": "effective masses", "method": {"name": "r²SCAN+rVV10 without spin–orbit coupling or phonons, as the bare bands' conductivity masses, averaged over each edge's carriers at 300 K", "program": "The DFT code and BoltzTraP2 26.3.1", "known_error": "Without spin–orbit coupling, masses in compounds of Tl, Pb, Bi, Po or At can be far off, and in our tests on two lead chalcogenides were about four times the measured ones or more."}, "notes": ["A carrier's mass is the harmonic mean over directions.", "The distance to the next band is the least at one k-point, among the states within 0.1 eV of the edge.", "Spin–orbit coupling on its heavy atoms can change the masses markedly.", "Coordinates of k are in the reciprocal axes of the conventional cell.", "The remaining notes are on the crystal's structure and ground state.", "The ground state's two gaps alone don't show whether spin–orbit coupling has inverted the bands.", "Without spin–orbit coupling, the gap in r²SCAN+rVV10 of a compound of Pb, Bi or Po can be far wider than the real one, as it is in PbTe and Bi₂Te₃.", "With spin–orbit coupling a gap in r²SCAN+rVV10 is usually too narrow, unless the bands are inverted, so it needn't be nearer the real one than the gap without."], "values": {"electron_mass_mₑ": 0.36, "electron_masses_by_direction_mₑ": {"along b": 0.21, "at 12° from [10−1]": 0.47, "at 4° from [101]": 0.65}, "electron_density_of_states_mass_mₑ": 0.78, "effective_density_of_conduction_states_at_300_K_per_cm3": 1.7e+19, "conduction_bottom_at": "Γ", "distance_to_the_next_conduction_band_eV": 0.03, "hole_mass_mₑ": 0.44, "hole_masses_by_direction_mₑ": {"at 3° from [10−1]": 0.32, "along b": 0.47, "at 19° from [101]": 0.68}, "hole_density_of_states_mass_mₑ": 0.7, "effective_density_of_valence_states_at_300_K_per_cm3": 1.5e+19, "valence_top_at": "near k = (0, 0.22, 0)", "distance_to_the_next_valence_band_eV": 1.16}, "structure": {"cell": {"a": 13.315, "b": 4.006, "c": 9.966, "beta": 92.55}, "sites": [["Bi", "4i", 0.2712, 0, 0.3085], ["Sn", "2a", 0, 0, 0], ["Sn", "2c", 0, 0, 0.5], ["S", "4i", 0.1009, 0, 0.7541], ["S", "4i", 0.3539, 0, 0.5559], ["Cl", "4i", 0.3616, 0, 0.9092]], "relaxed_in": "r²SCAN+rVV10", "starting_structure": "a calculated one, made by putting other elements into a structure from the Materials Project or the Crystallography Open Database and relaxing it with the learned potential PET-OMat"}, "ground_state": {"method": "r²SCAN+rVV10", "program": "dft", "energy_above_hull_meV_per_atom": 58, "magnetic_order": "none"}, "run_times": {"this_property": ["r²SCAN+rVV10 single point with band energies, 5 runs (10 atoms, 96 k-points): from 8 s (bands at 64 k-points) to 20 s (bands at 320 k-points) on 16 vCPUs (Intel Xeon), summing to 73 s.", "r²SCAN+rVV10 single point with band energies, 2 runs (10 atoms, 96 k-points): 17 s (bands at 1 k-point) and 19 s (bands at 9 k-points) on 4 vCPUs (Intel Xeon).", "BoltzTraP2, band interpolation and Boltzmann transport (10 atoms, 3 bands, 571 irreducible k-points): 26 s on 4 vCPUs (AMD EPYC).", "Together these used 24 vCPU-minutes."]}}